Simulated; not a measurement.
{"formula": "SrBi2B4O10", "space_group": "P-1", "property": "infrared spectrum", "method": {"name": "r²SCAN, from the harmonic vibrations at Γ and the Born charges", "program": "dft", "known_error": "In our tests of r²SCAN on 200 measured infrared and Raman lines of 41 crystals, half of the frequencies were within 1.6% and nine in ten within 7%, soft ones worst, but no intensity was compared with a measurement."}, "notes": ["By symmetry, the optical modes are 51Ag, seen in Raman spectra alone; and 48Au, seen in infrared spectra alone.", "Only a few kinds of bond are examined in naming a mode's motion, so it may also stretch others.", "The lines are at their harmonic, transverse frequencies. Stability away from Γ wasn't calculated. Intensities are areas, averaged over directions and for a mole of the formula as it's written. A relative one has the largest as 100, and is null where symmetry forbids the line. Only the main shares of the kinetic energy are given.", "The values leave out spin–orbit coupling.", "The remaining notes are on the crystal's structure and ground state.", "With spin–orbit coupling a gap in r²SCAN is usually too narrow, so it needn't be nearer the real one than the gap without."], "caution": "Some of these results are doubtful; see the notes after them.", "values": {"infrared_active_lines": 48, "strongest_line_cm-1": 1296, "its_intensity_km_per_mol": 2194, "total_intensity_km_per_mol": 16597, "highest_polar_longitudinal_frequency_cm-1": 1484, "lines": [{"frequency_cm-1": 63, "symmetry": "Ag", "relative_intensity": null, "raman_active": true, "kinetic_energy": "Bi 74%"}, {"frequency_cm-1": 67, "symmetry": "Au", "relative_intensity": 4, "raman_active": false, "kinetic_energy": "Bi 87%"}, {"frequency_cm-1": 75, "symmetry": "Ag", "relative_intensity": null, "raman_active": true, "kinetic_energy": "Bi 75%"}, {"frequency_cm-1": 76, "symmetry": "Ag", "relative_intensity": null, "raman_active": true, "kinetic_energy": "Bi 75%"}, {"frequency_cm-1": 83, "symmetry": "Ag", "relative_intensity": null, "raman_active": true, "kinetic_energy": "Bi 91%"}, {"frequency_cm-1": 87, "symmetry": "Au", "relative_intensity": 0, "raman_active": false, "kinetic_energy": "Bi 79%"}, {"frequency_cm-1": 89, "symmetry": "Ag", "relative_intensity": null, "raman_active": true, "kinetic_energy": "Bi 77%"}, {"frequency_cm-1": 106, "symmetry": "Au", "relative_intensity": 4, "raman_active": false, "kinetic_energy": "Bi 42%, Sr 31%, O 21%"}, {"frequency_cm-1": 108, "symmetry": "Au", "relative_intensity": 3, "raman_active": false, "kinetic_energy": "Bi 32%, O 31%, Sr 31%"}, {"frequency_cm-1": 110, "symmetry": "Ag", "relative_intensity": null, "raman_active": true, "kinetic_energy": "Sr 56%, Bi 30%"}, {"frequency_cm-1": 113, "symmetry": "Ag", "relative_intensity": null, "raman_active": true, "kinetic_energy": "O 79%"}, {"frequency_cm-1": 119, "symmetry": "Au", "relative_intensity": 2, "raman_active": false, "kinetic_energy": "Bi 54%, Sr 33%"}, {"frequency_cm-1": 124, "symmetry": "Ag", "relative_intensity": null, "raman_active": true, "kinetic_energy": "O 44%, Sr 28%, Bi 19%"}, {"frequency_cm-1": 131, "symmetry": "Au", "relative_intensity": 6, "raman_active": false, "kinetic_energy": "O 49%, Bi 21%, Sr 21%"}, {"frequency_cm-1": 136, "symmetry": "Ag", "relative_intensity": null, "raman_active": true, "kinetic_energy": "O 45%, Bi 29%, Sr 19%"}, {"frequency_cm-1": 138, "symmetry": "Au", "relative_intensity": 2, "raman_active": false, "kinetic_energy": "O 61%, Sr 21%"}, {"frequency_cm-1": 141, "symmetry": "Ag", "relative_intensity": null, "raman_active": true, "kinetic_energy": "Sr 37%, Bi 29%, O 28%"}, {"frequency_cm-1": 145, "symmetry": "Au", "relative_intensity": 6, "raman_active": false, "kinetic_energy": "O 65%, Bi 16%"}, {"frequency_cm-1": 156, "symmetry": "Ag", "relative_intensity": null, "raman_active": true, "kinetic_energy": "O 63%, Bi 19%"}, {"frequency_cm-1": 157, "symmetry": "Au", "relative_intensity": 8, "raman_active": false, "kinetic_energy": "O 42%, Sr 34%, Bi 19%"}, {"frequency_cm-1": 158, "symmetry": "Ag", "relative_intensity": null, "raman_active": true, "kinetic_energy": "O 43%, Sr 26%, Bi 21%"}, {"frequency_cm-1": 166, "symmetry": "Au", "relative_intensity": 10, "raman_active": false, "kinetic_energy": "O 58%, Sr 16%, Bi 15%"}, {"frequency_cm-1": 168, "symmetry": "Ag", "relative_intensity": null, "raman_active": true, "kinetic_energy": "O 50%, Sr 27%"}, {"frequency_cm-1": 179, "symmetry": "Au", "relative_intensity": 10, "raman_active": false, "kinetic_energy": "O 73%"}, {"frequency_cm-1": 179, "symmetry": "Ag", "relative_intensity": null, "raman_active": true, "kinetic_energy": "O 73%"}, {"frequency_cm-1": 188, "symmetry": "Au", "relative_intensity": 14, "raman_active": false, "kinetic_energy": "O 76%"}, {"frequency_cm-1": 190, "symmetry": "Ag", "relative_intensity": null, "raman_active": true, "kinetic_energy": "O 71%, Sr 15%"}, {"frequency_cm-1": 202, "symmetry": "Ag", "relative_intensity": null, "raman_active": true, "kinetic_energy": "O 74%"}, {"frequency_cm-1": 203, "symmetry": "Au", "relative_intensity": 6, "raman_active": false, "kinetic_energy": "O 76%"}, {"frequency_cm-1": 213, "symmetry": "Au", "relative_intensity": 3, "raman_active": false, "kinetic_energy": "O 82%"}, {"frequency_cm-1": 219, "symmetry": "Ag", "relative_intensity": null, "raman_active": true, "kinetic_energy": "O 87%", "motion": "bends B₄O₉ groups"}, {"frequency_cm-1": 222, "symmetry": "Au", "relative_intensity": 9, "raman_active": false, "kinetic_energy": "O 91%", "motion": "bends B₄O₉ groups"}, {"frequency_cm-1": 227, "symmetry": "Ag", "relative_intensity": null, "raman_active": true, "kinetic_energy": "O 91%", "motion": "bends B₄O₉ groups"}, {"frequency_cm-1": 238, "symmetry": "Au", "relative_intensity": 0, "raman_active": false, "kinetic_energy": "O 89%", "motion": "bends B₄O₉ groups"}, {"frequency_cm-1": 238, "symmetry": "Ag", "relative_intensity": null, "raman_active": true, "kinetic_energy": "O 86%"}, {"frequency_cm-1": 254, "symmetry": "Au", "relative_intensity": 8, "raman_active": false, "kinetic_energy": "O 88%"}, {"frequency_cm-1": 273, "symmetry": "Ag", "relative_intensity": null, "raman_active": true, "kinetic_energy": "O 93%", "motion": "bends B₄O₉ groups"}, {"frequency_cm-1": 274, "symmetry": "Ag", "relative_intensity": null, "raman_active": true, "kinetic_energy": "O 85%", "motion": "bends B₄O₉ groups"}, {"frequency_cm-1": 277, "symmetry": "Au", "relative_intensity": 5, "raman_active": false, "kinetic_energy": "O 86%", "motion": "bends B₄O₉ groups"}, {"frequency_cm-1": 292, "symmetry": "Ag", "relative_intensity": null, "raman_active": true, "kinetic_energy": "O 88%"}, {"frequency_cm-1": 305, "symmetry": "Au", "relative_intensity": 6, "raman_active": false, "kinetic_energy": "O 82%"}, {"frequency_cm-1": 358, "symmetry": "Au", "relative_intensity": 4, "raman_active": false, "kinetic_energy": "O 90%", "motion": "bends B₄O₉ groups"}, {"frequency_cm-1": 358, "symmetry": "Ag", "relative_intensity": null, "raman_active": true, "kinetic_energy": "O 94%"}, {"frequency_cm-1": 359, "symmetry": "Ag", "relative_intensity": null, "raman_active": true, "kinetic_energy": "O 93%", "motion": "bends B₄O₉ groups"}, {"frequency_cm-1": 374, "symmetry": "Au", "relative_intensity": 12, "raman_active": false, "kinetic_energy": "O 91%"}, {"frequency_cm-1": 386, "symmetry": "Au", "relative_intensity": 0, "raman_active": false, "kinetic_energy": "O 94%", "motion": "bends B₄O₉ groups"}, {"frequency_cm-1": 391, "symmetry": "Ag", "relative_intensity": null, "raman_active": true, "kinetic_energy": "O 89%", "motion": "bends B₄O₉ groups"}, {"frequency_cm-1": 422, "symmetry": "Au", "relative_intensity": 9, "raman_active": false, "kinetic_energy": "O 96%", "motion": "bends B₄O₉ groups"}, {"frequency_cm-1": 423, "symmetry": "Ag", "relative_intensity": null, "raman_active": true, "kinetic_energy": "O 97%", "motion": "bends B₄O₉ groups"}, {"frequency_cm-1": 434, "symmetry": "Au", "relative_intensity": 6, "raman_active": false, "kinetic_energy": "O 94%", "motion": "bends B₄O₉ groups"}, {"frequency_cm-1": 436, "symmetry": "Ag", "relative_intensity": null, "raman_active": true, "kinetic_energy": "O 94%", "motion": "bends B₄O₉ groups"}, {"frequency_cm-1": 480, "symmetry": "Ag", "relative_intensity": null, "raman_active": true, "kinetic_energy": "O 89%", "motion": "bends B₄O₉ groups"}, {"frequency_cm-1": 486, "symmetry": "Au", "relative_intensity": 2, "raman_active": false, "kinetic_energy": "O 83%, B 16%", "motion": "bends B₄O₉ groups"}, {"frequency_cm-1": 490, "symmetry": "Ag", "relative_intensity": null, "raman_active": true, "kinetic_energy": "O 83%, B 16%", "motion": "bends B₄O₉ groups"}, {"frequency_cm-1": 496, "symmetry": "Au", "relative_intensity": 8, "raman_active": false, "kinetic_energy": "O 86%", "motion": "bends B₄O₉ groups"}, {"frequency_cm-1": 530, "symmetry": "Au", "relative_intensity": 13, "raman_active": false, "kinetic_energy": "O 84%, B 15%", "motion": "bends B₄O₉ groups"}, {"frequency_cm-1": 535, "symmetry": "Ag", "relative_intensity": null, "raman_active": true, "kinetic_energy": "O 82%, B 18%", "motion": "bends B₄O₉ groups"}, {"frequency_cm-1": 546, "symmetry": "Au", "relative_intensity": 21, "raman_active": false, "kinetic_energy": "O 91%", "motion": "stretches Bi–O"}, {"frequency_cm-1": 563, "symmetry": "Ag", "relative_intensity": null, "raman_active": true, "kinetic_energy": "O 88%", "motion": "bends B₄O₉ groups"}, {"frequency_cm-1": 576, "symmetry": "Au", "relative_intensity": 10, "raman_active": false, "kinetic_energy": "O 86%", "motion": "bends B₄O₉ groups"}, {"frequency_cm-1": 578, "symmetry": "Ag", "relative_intensity": null, "raman_active": true, "kinetic_energy": "O 85%", "motion": "stretches Bi–O"}, {"frequency_cm-1": 627, "symmetry": "Au", "relative_intensity": 3, "raman_active": false, "kinetic_energy": "O 80%, B 19%", "motion": "bends B₄O₉ groups"}, {"frequency_cm-1": 629, "symmetry": "Ag", "relative_intensity": null, "raman_active": true, "kinetic_energy": "O 82%, B 18%", "motion": "bends B₄O₉ groups"}, {"frequency_cm-1": 649, "symmetry": "Au", "relative_intensity": 1, "raman_active": false, "kinetic_energy": "O 73%, B 27%", "motion": "bends B₄O₉ groups"}, {"frequency_cm-1": 651, "symmetry": "Ag", "relative_intensity": null, "raman_active": true, "kinetic_energy": "O 75%, B 25%", "motion": "bends B₄O₉ groups"}, {"frequency_cm-1": 665, "symmetry": "Ag", "relative_intensity": null, "raman_active": true, "kinetic_energy": "B 81%, O 19%", "motion": "bends B₄O₉ groups"}, {"frequency_cm-1": 693, "symmetry": "Au", "relative_intensity": 8, "raman_active": false, "kinetic_energy": "B 55%, O 45%", "motion": "bends B₄O₉ groups"}, {"frequency_cm-1": 694, "symmetry": "Au", "relative_intensity": 10, "raman_active": false, "kinetic_energy": "B 72%, O 28%", "motion": "bends B₄O₉ groups"}, {"frequency_cm-1": 700, "symmetry": "Au", "relative_intensity": 2, "raman_active": false, "kinetic_energy": "B 70%, O 30%", "motion": "bends B₄O₉ groups"}, {"frequency_cm-1": 707, "symmetry": "Ag", "relative_intensity": null, "raman_active": true, "kinetic_energy": "O 81%, B 18%", "motion": "bends B₄O₉ groups"}, {"frequency_cm-1": 715, "symmetry": "Ag", "relative_intensity": null, "raman_active": true, "kinetic_energy": "B 77%, O 23%", "motion": "bends B₄O₉ groups"}, {"frequency_cm-1": 720, "symmetry": "Au", "relative_intensity": 5, "raman_active": false, "kinetic_energy": "O 56%, B 44%", "motion": "bends B₄O₉ groups"}, {"frequency_cm-1": 742, "symmetry": "Ag", "relative_intensity": null, "raman_active": true, "kinetic_energy": "B 68%, O 32%", "motion": "bends B₄O₉ groups"}, {"frequency_cm-1": 761, "symmetry": "Ag", "relative_intensity": null, "raman_active": true, "kinetic_energy": "O 95%"}, {"frequency_cm-1": 762, "symmetry": "Au", "relative_intensity": 0, "raman_active": false, "kinetic_energy": "O 92%"}, {"frequency_cm-1": 829, "symmetry": "Au", "relative_intensity": 39, "raman_active": false, "kinetic_energy": "O 59%, B 41%", "motion": "stretches B–O"}, {"frequency_cm-1": 832, "symmetry": "Ag", "relative_intensity": null, "raman_active": true, "kinetic_energy": "O 58%, B 42%", "motion": "stretches B–O"}, {"frequency_cm-1": 911, "symmetry": "Au", "relative_intensity": 23, "raman_active": false, "kinetic_energy": "O 64%, B 36%", "motion": "stretches B–O"}, {"frequency_cm-1": 915, "symmetry": "Ag", "relative_intensity": null, "raman_active": true, "kinetic_energy": "O 64%, B 36%", "motion": "stretches B–O"}, {"frequency_cm-1": 936, "symmetry": "Ag", "relative_intensity": null, "raman_active": true, "kinetic_energy": "O 50%, B 50%", "motion": "stretches B–O"}, {"frequency_cm-1": 942, "symmetry": "Au", "relative_intensity": 25, "raman_active": false, "kinetic_energy": "O 55%, B 45%", "motion": "stretches B–O"}, {"frequency_cm-1": 1004, "symmetry": "Au", "relative_intensity": 29, "raman_active": false, "kinetic_energy": "O 71%, B 29%", "motion": "stretches B–O antisymmetrically"}, {"frequency_cm-1": 1006, "symmetry": "Ag", "relative_intensity": null, "raman_active": true, "kinetic_energy": "O 76%, B 24%", "motion": "stretches B–O antisymmetrically"}, {"frequency_cm-1": 1011, "symmetry": "Au", "relative_intensity": 32, "raman_active": false, "kinetic_energy": "O 52%, B 48%", "motion": "stretches B–O"}, {"frequency_cm-1": 1013, "symmetry": "Ag", "relative_intensity": null, "raman_active": true, "kinetic_energy": "O 55%, B 45%", "motion": "stretches B–O"}, {"frequency_cm-1": 1061, "symmetry": "Ag", "relative_intensity": null, "raman_active": true, "kinetic_energy": "O 65%, B 35%", "motion": "stretches B–O"}, {"frequency_cm-1": 1062, "symmetry": "Au", "relative_intensity": 14, "raman_active": false, "kinetic_energy": "O 69%, B 31%", "motion": "stretches B–O"}, {"frequency_cm-1": 1190, "symmetry": "Au", "relative_intensity": 59, "raman_active": false, "kinetic_energy": "B 76%, O 24%", "motion": "stretches B–O"}, {"frequency_cm-1": 1205, "symmetry": "Ag", "relative_intensity": null, "raman_active": true, "kinetic_energy": "B 74%, O 25%", "motion": "stretches B–O"}, {"frequency_cm-1": 1236, "symmetry": "Ag", "relative_intensity": null, "raman_active": true, "kinetic_energy": "B 64%, O 36%", "motion": "stretches B–O antisymmetrically"}, {"frequency_cm-1": 1253, "symmetry": "Au", "relative_intensity": 81, "raman_active": false, "kinetic_energy": "B 64%, O 36%", "motion": "stretches B–O antisymmetrically"}, {"frequency_cm-1": 1296, "symmetry": "Au", "relative_intensity": 100, "raman_active": false, "kinetic_energy": "B 75%, O 25%", "motion": "stretches B–O"}, {"frequency_cm-1": 1310, "symmetry": "Ag", "relative_intensity": null, "raman_active": true, "kinetic_energy": "B 75%, O 25%", "motion": "stretches B–O antisymmetrically"}, {"frequency_cm-1": 1339, "symmetry": "Ag", "relative_intensity": null, "raman_active": true, "kinetic_energy": "B 70%, O 30%", "motion": "stretches B–O"}, {"frequency_cm-1": 1348, "symmetry": "Au", "relative_intensity": 26, "raman_active": false, "kinetic_energy": "B 74%, O 26%", "motion": "stretches B–O"}, {"frequency_cm-1": 1369, "symmetry": "Au", "relative_intensity": 53, "raman_active": false, "kinetic_energy": "B 70%, O 30%", "motion": "stretches B–O"}, {"frequency_cm-1": 1379, "symmetry": "Ag", "relative_intensity": null, "raman_active": true, "kinetic_energy": "B 74%, O 26%", "motion": "stretches B–O"}, {"frequency_cm-1": 1446, "symmetry": "Au", "relative_intensity": 56, "raman_active": false, "kinetic_energy": "B 75%, O 25%", "motion": "stretches B–O"}, {"frequency_cm-1": 1458, "symmetry": "Ag", "relative_intensity": null, "raman_active": true, "kinetic_energy": "B 75%, O 25%", "motion": "stretches B–O"}]}, "structure": {"cell": {"a": 6.814, "b": 6.896, "c": 9.823, "alpha": 96.16, "beta": 109.12, "gamma": 101.61}, "sites": [["Sr", "2i", 0.0344, 0.3488, 0.166], ["Bi", "2i", 0.2653, 0.8613, 0.3361], ["Bi", "2i", 0.3017, 0.4775, 0.5978], ["B", "2i", 0.1542, 0.8921, 0.6326], ["B", "2i", 0.2005, 0.1998, 0.8248], ["B", "2i", 0.3975, 0.7042, 0.073], ["B", "2i", 0.4136, 0.2498, 0.0956], ["O", "2i", 0.0595, 0.317, 0.7493], ["O", "2i", 0.0824, 0.6842, 0.6056], ["O", "2i", 0.1149, 0.985, 0.7516], ["O", "2i", 0.211, 0.6681, 0.0947], ["O", "2i", 0.2202, 0.2085, 0.982], ["O", "2i", 0.2513, 0.9941, 0.5517], ["O", "2i", 0.3553, 0.6073, 0.4142], ["O", "2i", 0.3964, 0.7269, 0.933], ["O", "2i", 0.4125, 0.2799, 0.8176], ["O", "2i", 0.4226, 0.2774, 0.2363]], "relaxed_in": "r²SCAN", "starting_structure": "a calculated one from the Materials Project"}, "ground_state": {"method": "r²SCAN", "program": "dft", "energy_above_hull_meV_per_atom": 0, "magnetic_order": "none"}, "notes_on_the_results": {"notes": ["The second strongest line, at 1253 cm⁻¹, is 81% as strong as the strongest, so a small error could make them change places.", "The Born charges, as means over directions and each element's atoms, are 2.57 for Sr, 4.01 for Bi, 2.34 for B and −2.00 for O. A line's dipole needn't follow from the mean Born charges, since their principal values run from 3.19 to 5.09 for Bi, from 0.48 to 3.74 for B and from −3.49 to −0.57 for O.", "The remaining notes are on the crystal's structure and ground state.", "Without spin–orbit coupling, a wide gap in r²SCAN of an oxide of Bi is typically within about 10% of the measured edge of absorption."]}, "run_times": {"this_property": ["r²SCAN DFPT Γ-point phonons, permittivity and Born charges with their ground state (34 atoms, 24 k-points, further k-points of its own for the field's response): 2.0 min on 16 vCPUs (AMD EPYC)."]}}